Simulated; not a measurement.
{"formula": "LiMo6Cl13", "space_group": "P-1", "property": "spin–orbit splittings at the band edges", "method": {"name": "r²SCAN with spin–orbit coupling", "program": "dft", "known_error": "In our tests on 11 semiconductors with no atom heavier than tellurium, r²SCAN's split-off energies were typically 5% under the measured ones (in Carrier and Wei, arXiv:cond-mat/0403409), while its gaps are usually too narrow, and its spin splittings have had only one test against measurement (Sakano et al., arXiv:1205.3005)."}, "notes": ["The bands, and so the gap, were made self-consistent with spin–orbit coupling, with no atom moved.", "The crystal has an inversion, which with time reversal keeps every level twofold, so no band's spins are split.", "Coordinates of k are in the reciprocal axes of the conventional cell.", "The remaining notes are on the crystal's structure and ground state.", "A U works against bonds between atoms of Mo or W, and favours moments in their place. There are such bonds in this crystal, whose energy above the hull may therefore be much too high, unless the competing phases have them too.", "In our tests on five chlorides and bromides, the gap in r²SCAN with a U was up to 1.5 eV too narrow."], "caution": "The crystal's structure or ground state is in some doubt; see the notes after the results.", "structure": {"cell": {"a": 9.209, "b": 9.178, "c": 14.057, "alpha": 98.14, "beta": 108.66, "gamma": 102.86}, "sites": [["Li", "2i", 0.0842, 0.328, 0.262], ["Mo", "2i", 0.317, 0.0363, 0.4184], ["Mo", "2i", 0.3355, 0.4164, 0.0409], ["Mo", "2i", 0.3642, 0.5751, 0.9053], ["Mo", "2i", 0.3946, 0.7938, 0.4675], ["Mo", "2i", 0.4389, 0.0297, 0.6118], ["Mo", "2i", 0.4461, 0.3217, 0.9025], ["Cl", "2i", 0.0766, 0.0855, 0.3106], ["Cl", "2i", 0.121, 0.3088, 0.0989], ["Cl", "2i", 0.1598, 0.3195, 0.8548], ["Cl", "2i", 0.1646, 0.8652, 0.4996], ["Cl", "2i", 0.188, 0.6709, 0.7763], ["Cl", "2i", 0.2648, 0.6645, 0.0412], ["Cl", "2i", 0.2558, 0.5198, 0.4184], ["Cl", "2i", 0.2817, 0.8089, 0.2836], ["Cl", "2i", 0.3624, 0.2563, 0.5577], ["Cl", "2i", 0.3652, 0.0735, 0.7697], ["Cl", "2i", 0.4196, 0.175, 0.0356], ["Cl", "2i", 0.4861, 0.2049, 0.3455], ["Cl", "2i", 0.4778, 0.4822, 0.7776]], "relaxed_in": "r²SCAN+U (U = 2.7 eV on Mo)", "starting_structure": "a calculated one from the Materials Project"}, "values": {"r²SCAN_gap_without_the_coupling_eV": 2.79, "r²SCAN_gap_with_the_coupling_eV": 2.78, "valence_top_at": "zone-boundary point k = (0, 0.5, −0.5)", "conduction_bottom_at": "Γ", "valence_spin_splitting_meV": 0, "valence_spin_splitting_coefficient_α_eV_Å": 0, "conduction_spin_splitting_meV": 0, "conduction_spin_splitting_coefficient_α_eV_Å": 0}, "ground_state": {"method": "r²SCAN+U", "program": "dft", "energy_above_hull_meV_per_atom": 289, "magnetic_order": "none"}, "notes_on_the_results": {"notes": ["Without the coupling, neither edge is a threefold level that lies clear of the other bands, so no split-off energy is given.", "The remaining notes are on the crystal's structure and ground state.", "The crystal's relaxation moved far from the starting structure.", "The lowest calculated mixture of competing phases rests on the fitted energy of Mo, with which that metal's compounds are usually off by 0.1 eV for each of its atoms, and seldom by over 0.3. Alloys and other metal-rich compounds of Mo are left out in r²SCAN+U, and one of them might lower the mixture."]}, "run_times": {"this_property": ["r²SCAN single point, 2 runs (40 atoms): 9 s (12 k-points) and 22 s (48 k-points) on 16 vCPUs (AMD EPYC).", "r²SCAN single point with band energies, 2 runs (40 atoms, 12 k-points): 31 s (bands at 30 k-points) and 73 s (bands at 83 k-points) on 16 vCPUs (AMD EPYC).", "r²SCAN+SOC single point with band energies (40 atoms, 12 k-points, with a search for the band edges over many further k-points): 49 s on 16 vCPUs (AMD EPYC).", "Together these used 49 vCPU-minutes."]}}